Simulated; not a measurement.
{"formula": "CaCu4P3", "space_group": "P4/mmm", "property": "plasma frequency and Fermi velocity", "method": {"name": "r²SCAN", "program": "The DFT code and BoltzTraP2 26.3.1", "known_error": "In our tests on 28 metals, its plasma frequencies missed the measured ones by 13% in the median and were mostly too high, most of all in the magnets Fe and FeSn, at 1.7 and 2.6 times the measured."}, "notes": ["BoltzTraP2 interpolated the bands from 175 irreducible k-points. The sums over the Fermi surface are at 300 K, without spin–orbit coupling. The plasma frequency is Drude's, unscreened. All electrons are taken to have one mean free path λ, which isn't calculated. Correlations that make electrons heavier are left out."], "values": {"plasma_frequency_eV": 4.22, "rms_fermi_velocity_1e5_m_per_s": 6.08, "resistivity_times_mean_free_path_1e-16_ohm_m2": 17.9, "lowest_plasma_frequency_eV": 4.12, "highest_plasma_frequency_eV": 4.41, "resistivity_times_mean_free_path_along_best_axis_1e-16_ohm_m2": 16.1, "resistivity_times_mean_free_path_along_worst_axis_1e-16_ohm_m2": 18.9}, "structure": {"cell": {"a": 3.976, "c": 7.422}, "sites": [["Ca", "1a", 0, 0, 0], ["Cu", "4i", 0, 0.5, 0.3221], ["P", "1b", 0, 0, 0.5], ["P", "2h", 0.5, 0.5, 0.1511]], "relaxed_in": "r²SCAN", "starting_structure": "a calculated one from the Alexandria database"}, "ground_state": {"method": "r²SCAN", "program": "dft", "energy_above_hull_meV_per_atom": 0, "magnetic_order": "none"}, "notes_on_the_results": {"notes": ["The plasma frequency is 4.12 eV in the ab plane and 4.41 along c, with a root mean square of 4.22. On their own k-mesh, these sums have 0.27 states per eV and atom at the Fermi level.", "The resistivity times λ is 18.9 × 10⁻¹⁶ Ω m² in the ab plane and 16.1 along c, with a harmonic mean of 17.9."]}, "run_times": {"this_property": ["r²SCAN single point with band energies, 2 runs (8 atoms, 384 k-points): 13 s (bands at 75 k-points) and 14 s (bands at 175 k-points) on 4 vCPUs (AMD EPYC).", "r²SCAN single point with band energies (8 atoms, 384 k-points, bands at 320 k-points): 12 s on 16 vCPUs (AMD EPYC).", "BoltzTraP2, band interpolation and Boltzmann transport, 2 runs (8 atoms, 4 bands): 6 s (75 irreducible k-points) and 6 s (175 irreducible k-points) on 4 vCPUs (Intel Xeon).", "Together these used 5.8 vCPU-minutes."]}}